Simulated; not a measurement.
{"formula": "ScB2", "space_group": "P6/mmm", "property": "a calculation that gave no result", "of": {"calculation": "a search for hops corrected by DFT", "settings": {"ion": "B", "by": "interstitial", "directions": 1}}, "method": {"name": "a search for hops corrected by DFT, for the crystal as relaxed in r²SCAN", "program": "UPET 0.3.1, and the DFT code"}, "structure": {"cell": {"a": 3.142, "c": 3.526}, "sites": [["Sc", "1a", 0, 0, 0], ["B", "2d", "1/3", "2/3", 0.5]], "relaxed_in": "r²SCAN", "starting_structure": "a measured one from the Crystallography Open Database"}, "ground_state": {"method": "r²SCAN", "program": "dft", "energy_above_hull_meV_per_atom": 0, "magnetic_order": "none"}, "notes_on_the_results": {"notes": ["No barrier is given for interstitial B, since one candidate hop's saddle wasn't reached or wasn't sought, and the learned potential's rough energy halfway along it leaves open that this hop gives a lower path. The search ran in the learned potential PET-MAD, in a supercell of 54 atoms that repeats every 8.9 Å, with the crystal's lattice held. The interstitial is neutral, since the crystal is a metal. As the potential relaxes it in this supercell, without DFT, the interstitial can rest in several forms. The lowest turned up only along one of the paths, and is a pair of B atoms 1.53 Å apart that share one B site. Form A, which is 0.27 eV higher, is at (0.00, 0.50, 0.00), with 4 B at 1.84 Å and 2 Sc at 1.99 Å. Form B, which is 0.36 eV higher, is at (0.00, 0.50, 0.50), with 2 B at 1.44 Å. Form C, which is 0.56 eV higher, is at (0.00, 0.00, 0.50), with 6 B at 1.80 Å and 2 Sc at 2.05 Å. In r²SCAN, the form that turned up along a path is the lowest, and form B is 0.67 eV higher. Energies are counted from the interstitial's lowest form, and the potential's values, in the same supercell, are in brackets. Those, and the lengths of the hops, come from structures that the potential relaxed and DFT didn't. The interstitial's hop calculated in r²SCAN is one from form B to form B, in which 2 atoms move together, by 0.90 and 0.90 Å, with its saddle at 0.77 eV (0.52). For the form that is 0.67 eV higher, DFT's energy is that of a structure which the potential relaxed and DFT didn't. The potential's own energies, on structures that it relaxed and DFT didn't, give 0.52 eV in this supercell. Taken as they stand, DFT's give a path in the ab plane at 0.77 eV. That figure fails a check, so it may be far off, and doesn't count as a value. In the supercell the potential has 0.61 eV for the saddle that limits its own easiest path, and on the same structures, with no atom moved, a second potential, PET-OMat, has 0.49 eV."]}, "run_times": {"this_calculation": ["The learned potential PET-MAD, relaxations and nudged elastic bands for an interstitial's hops (55 atoms, at least 12 paths, minima and saddles relaxed again with 325 atoms): 74 min on 16 vCPUs (AMD EPYC).", "The learned potential PET-MAD, finite-difference Hessian to precondition DFT's steps, 3 runs (55 atoms): 32 to 33 s each on 4 vCPUs (Intel Xeon), summing to 98 s.", "r²SCAN single point, 5 runs (55 atoms, 98 k-points): 20 to 87 s each on 16 vCPUs (AMD EPYC), summing to 3.8 min.", "Together these used 21 vCPU-hours."]}}